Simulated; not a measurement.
{"formula": "CuMgCr4Se8", "space_group": "F-43m", "property": "phonon spectrum", "method": {"name": "harmonic phonons by finite displacements in r²SCAN", "program": "The DFT code for the forces and phonopy 4.13 for the interpolation, with our own scripts for the force constants and sums", "known_error": "In our tests on crystals that r²SCAN makes magnetic metals, the highest optical frequency at Γ, without any longitudinal shift, was typically 4% from the measured one and at worst 19% (12 crystals), but it gave a stable ferromagnet (hcp Co) a large imaginary mode in two programs."}, "notes": ["The force constants are from frozen waves at 3 distinct wavevectors, on a superlattice that is at least 14 Å across.", "The electrons are smeared by 0.15 eV, which weakens any anomaly that comes from the Fermi surface.", "The sums over the modes are given whether or not the crystal survives to each temperature, and leave out anharmonicity, thermal expansion, the electrons' part and the spins' part.", "The k-points can move a metal's low modes far: in our tests a denser mesh raised one by half in one metal, and made a large imaginary one real in another.", "An instability that the Fermi surface causes between the calculated wavevectors could be missed, as could a weak one to a uniform strain.", "The Debye temperature is that of a Debye spectrum with the same mean frequency, and can lie far from the usual one, which rests on the sound waves.", "The dispersion's lines are in the reciprocal axes of the conventional cell, and run from Γ up to the wave that doubles the primitive cell. A point with * is interpolated, which is least sure for the lowest branches, and can make a real mode imaginary.", "The remaining notes are on the crystal's structure and ground state.", "Without a U, r²SCAN can turn an insulating sulfide or selenide with moments into a metal, as r²SCAN did GaV₄S₈ in our tests, though most such metals had no gap in HSE06 either.", "r²SCAN can give a metal moments that are too large, or that the real one lacks, and can choose the wrong order."], "values": {"has_imaginary_modes": false, "highest_frequency_cm-1": 313, "optical_frequencies_at_gamma_cm-1": [93, 93, 93, 97, 97, 97, 117, 117, 117, 139, 139, 139, 141, 141, 142, 142, 169, 169, 169, 185, 185, 185, 197, 220, 220, 227, 227, 227, 227, 242, 242, 242, 272, 272, 272, 280, 310, 310, 310], "frequencies_at_zone_boundary_cm-1": {"L": [47, 47, 71, 71, 84, 100, 100, 103, 106, 119, 119, 119, 137, 137, 144, 144, 147, 147, 148, 148, 165, 165, 175, 182, 182, 200, 202, 223, 224, 224, 232, 232, 239, 239, 255, 255, 259, 268, 275, 308, 308, 312], "X": [58, 58, 70, 70, 96, 103, 103, 107, 111, 116, 118, 118, 120, 140, 144, 144, 145, 148, 148, 156, 164, 164, 179, 179, 179, 183, 204, 224, 225, 231, 231, 248, 248, 248, 248, 252, 252, 262, 266, 307, 307, 313]}, "dispersion_cm-1": {"(ζ, 0, 0)": {"ζ = 0": [0, 0, 0, 93, 93, 93, 97, 97, 97, 117, 117, 117, 139, 139, 139, 141, 141, 142, 142, 169, 169, 169, 185, 185, 185, 197, 220, 220, 227, 227, 227, 227, 242, 242, 242, 272, 272, 272, 280, 310, 310, 310], "ζ = 1/2*": [34, 34, 66, 84, 84, 97, 99, 99, 100, 118, 119, 119, 129, 142, 142, 144, 144, 145, 148, 161, 165, 165, 181, 182, 182, 196, 211, 221, 227, 227, 229, 229, 242, 242, 249, 265, 265, 268, 275, 309, 309, 311], "ζ = 1": [58, 58, 70, 70, 96, 103, 103, 107, 111, 116, 118, 118, 120, 140, 144, 144, 145, 148, 148, 156, 164, 164, 179, 179, 179, 183, 204, 224, 225, 231, 231, 248, 248, 248, 248, 252, 252, 262, 266, 307, 307, 313]}, "(ζ, ζ, 0)": {"ζ = 0": [0, 0, 0, 93, 93, 93, 97, 97, 97, 117, 117, 117, 139, 139, 139, 141, 141, 142, 142, 169, 169, 169, 185, 185, 185, 197, 220, 220, 227, 227, 227, 227, 242, 242, 242, 272, 272, 272, 280, 310, 310, 310], "ζ = 1/2*": [46, 52, 73, 78, 89, 93, 96, 98, 110, 112, 113, 130, 134, 141, 144, 144, 146, 147, 148, 151, 161, 165, 178, 181, 182, 197, 204, 224, 224, 225, 232, 232, 239, 243, 255, 255, 261, 268, 271, 308, 308, 312], "ζ = 1": [58, 58, 70, 70, 96, 103, 103, 107, 111, 116, 118, 118, 120, 140, 144, 144, 145, 148, 148, 156, 164, 164, 179, 179, 179, 183, 204, 224, 225, 231, 231, 248, 248, 248, 248, 252, 252, 262, 266, 307, 307, 313]}, "(ζ, ζ, ζ)": {"ζ = 0": [0, 0, 0, 93, 93, 93, 97, 97, 97, 117, 117, 117, 139, 139, 139, 141, 141, 142, 142, 169, 169, 169, 185, 185, 185, 197, 220, 220, 227, 227, 227, 227, 242, 242, 242, 272, 272, 272, 280, 310, 310, 310], "ζ = 1/4*": [28, 28, 61, 86, 86, 88, 99, 99, 102, 116, 116, 122, 138, 138, 142, 142, 143, 146, 146, 159, 167, 167, 181, 183, 183, 198, 214, 222, 222, 225, 229, 229, 240, 240, 250, 265, 265, 272, 277, 309, 309, 311], "ζ = 1/2": [47, 47, 71, 71, 84, 100, 100, 103, 106, 119, 119, 119, 137, 137, 144, 144, 147, 147, 148, 148, 165, 165, 175, 182, 182, 200, 202, 223, 224, 224, 232, 232, 239, 239, 255, 255, 259, 268, 275, 308, 308, 312]}}, "density_of_states": {"bin_width_cm-1": 20, "percent_of_modes": [0, 1, 3, 5, 8, 9, 7, 15, 7, 7, 2, 12, 10, 6, 0, 7]}, "mean_frequency_cm-1": 175, "mean_frequency_by_element_cm-1": {"Cu": 126, "Mg": 261, "Cr": 210, "Se": 153}, "debye_temperature_of_the_mean_frequency_K": 337, "widest_gap_cm-1": 27, "branch_groups": [{"branches": 22, "range_cm-1": [0, 169], "kinetic_energy_percent": {"Se": 74, "Cr": 12, "Cu": 10}}, {"branches": 17, "range_cm-1": [175, 280], "kinetic_energy_percent": {"Cr": 55, "Se": 40}}, {"branches": 3, "range_cm-1": [307, 313], "kinetic_energy_percent": {"Mg": 71, "Se": 28}}], "zero_point_energy_meV_per_atom": 32.6, "vibrational_free_energy_meV_per_atom": {"50 K": 32, "100 K": 29, "200 K": 11, "298 K": -18, "600 K": -149, "1000 K": -381}, "vibrational_entropy_J_per_K_mol_atoms": {"50 K": 3.1, "100 K": 10.5, "200 K": 23.5, "298 K": 32.5, "600 K": 49.3, "1000 K": 61.9}, "isochoric_heat_capacity_J_per_K_mol_atoms": {"50 K": 6.5, "100 K": 15.2, "200 K": 21.6, "298 K": 23.3, "600 K": 24.5, "1000 K": 24.8}, "isochoric_specific_heat_at_298_K_J_per_g_K": 0.352, "mean_on_site_force_constant_N_per_m": {"Cu": 66, "Mg": 107, "Cr": 149, "Se": 126}, "rms_displacement_along_one_axis_at_298_K_Å": {"Cu": 0.108, "Mg": 0.105, "Cr": 0.091, "Se": 0.092}, "rms_displacement_along_one_axis_at_0_K_Å": {"Cu": 0.049, "Mg": 0.057, "Cr": 0.044, "Se": 0.041}}, "structure": {"cell": {"a": 10.555}, "sites": [["Cu", "4a", 0, 0, 0], ["Mg", "4c", 0.25, 0.25, 0.25], ["Cr", "16e", 0.6263, 0.6263, 0.6263], ["Se", "16e", 0.3872, 0.3872, 0.3872], ["Se", "16e", 0.8674, 0.8674, 0.8674]], "relaxed_in": "r²SCAN", "starting_structure": "a calculated one, made by putting other elements into a structure from the Materials Project or the Crystallography Open Database and relaxing it with the learned potential PET-OMat"}, "ground_state": {"method": "r²SCAN", "program": "dft", "energy_above_hull_meV_per_atom": 16, "magnetic_order": "ferromagnetic"}, "notes_on_the_results": {"notes": ["The zone's boundary is listed only where a wave doubles the cell. The softest mode there has 72% of its kinetic energy on Se and 23% on Cr, and moves the atoms mostly across the wavevector. Se moves furthest.", "The forces are those of its calculated ferromagnetic order at 0 K.", "The remaining notes are on the crystal's structure and ground state.", "The ground state's Fermi level lies about 0.3 eV below a gap of about 0.8 eV, with 1 hole between them for every 14 atoms."]}, "run_times": {"this_property": ["r²SCAN single point (14 atoms, 128 k-points, spin-polarised): 41 s on 4 vCPUs (AMD EPYC).", "r²SCAN single point, 24 runs (spin-polarised): from 33 s (14 atoms, 128 k-points) to 2.5 min (28 atoms, 64 k-points) on 16 vCPUs (AMD EPYC), summing to 33 min.", "phonopy, phonon spectrum and thermal properties from given force constants (14 atoms): 2 s on 4 vCPUs (AMD EPYC).", "phonopy, phonon density of states from given force constants (14 atoms): 2 s on 4 vCPUs (AMD EPYC).", "phonopy, phonon dispersion from given force constants (14 atoms): 1 s on 4 vCPUs (AMD EPYC).", "Together these used 8.9 vCPU-hours."]}}